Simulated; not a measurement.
{"formula": "Ir3Te4Se2", "space_group": "C2/m", "property": "electric field gradients and quadrupole couplings", "method": {"name": "r²SCAN", "program": "dft", "known_error": "These runs use's own PAW data, which differ from the ground state's."}, "notes": ["The gradients are for atoms at rest. Vzz is the tensor's principal value of largest size. A coupling is the size of eQVzz/h, for the isotope's tabulated quadrupole moment Q (Stone, IAEA, INDC(NDS)-0833, 2021). A site's number counts its element's sites in the structure's order.", "Spin–orbit coupling is left out, which can move the gradients at and beside Ir and Te. In our tests it moved some heavy elements' by next to nothing, and Bi's in Bi₂Se₃ by over half."], "caution": "Some of these results are doubtful; see the notes after them.", "structure": {"cell": {"a": 19.446, "b": 3.95, "c": 5.412, "beta": 90.26}, "sites": [["Ir", "2a", 0, 0, 0], ["Ir", "4i", 0.3365, 0, 0.4919], ["Te", "4i", 0.1263, 0, 0.7971], ["Te", "4i", 0.4547, 0, 0.7166], ["Se", "4i", 0.2183, 0, 0.2827]], "relaxed_in": "r²SCAN", "starting_structure": "a calculated one from the Open Quantum Materials Database"}, "values": {"sites": {"Ir1": {"Vzz_1e21_V_per_m2": 7.47, "asymmetry": 0.22, "Vzz_axis": "at 50° to its shortest bond (to Te)", "isotope": "191Ir", "quadrupole_coupling_size_MHz": 147, "highest_NQR_line_MHz": 74.3}, "Ir2": {"Vzz_1e21_V_per_m2": -11.4, "asymmetry": 0.47, "Vzz_axis": "along b", "isotope": "191Ir", "quadrupole_coupling_size_MHz": 225, "highest_NQR_line_MHz": 117}, "Te1": {"Vzz_1e21_V_per_m2": 17.3, "asymmetry": 0.49}, "Te2": {"Vzz_1e21_V_per_m2": 28.1, "asymmetry": 0.12}, "Se": {"Vzz_1e21_V_per_m2": 12.5, "asymmetry": 0.49}}}, "ground_state": {"method": "r²SCAN", "program": "dft", "energy_above_hull_meV_per_atom": 40, "magnetic_order": "none"}, "notes_on_the_results": {"notes": ["By Löwdin's projections in the DFT code, Ir1's d orbitals hold 8.14 electrons, and dxy + dx²−y² − (dxz + dyz)/2 − dz² is +0.01, with z along the axis of Vzz; Ir2's d orbitals hold 8.04 electrons, and dxy + dx²−y² − (dxz + dyz)/2 − dz² is +0.01, with z along the axis of Vzz. These counts move charge from anions to cations, so they compare only between sites with like neighbours, and to about 0.03 electron. A positive imbalance makes Vzz more positive, but uneven p orbitals, which aren't counted, often outweigh it.", "The gradient at Ir1 and Ir2 is less sure than the known error says.", "At Te1, Te2 and Se, a coarser mesh of k-points may change the gradient by up to a quarter, or by 0.04 × 10²¹ V/m² where it is small.", "The remaining notes are on the crystal's structure and ground state.", "The crystal lies 40 meV per atom above another structure of this formula, one from OQMD in space group C2/m too but with its atoms arranged differently."]}, "run_times": {"this_property": ["r²SCAN single point with electric field gradients (9 atoms, 1,980 k-points): 41 s on 16 vCPUs (Intel Xeon).", "r²SCAN single point with electric field gradients on a coarser k-mesh as a check (9 atoms, 960 k-points): 1.8 min on 4 vCPUs (Intel Xeon).", "r²SCAN single point (9 atoms, 450 k-points): 45 s on 16 vCPUs (Intel Xeon).", "Together these used 30 vCPU-minutes."]}}